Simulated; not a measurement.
{"formula": "ZnInGaO4", "crystal": "ordered InGaZnO4", "space_group": "R3m", "property": "how much a point defect lowers the lattice thermal conductivity", "of": {"defect": "Li on Zn's site", "site": "3a (0, 0, -0.0004)", "charge": -1, "unpaired_electrons": 0, "guest's_distance_from_that_site_in_r²SCAN_Å": 0.01, "masses_amu": {"Li": 6.9, "Zn": 65.4}, "1e20_per_cm3_as_percent_of_the_atoms": 0.12}, "series": ["Defects on Zn's site in ordered InGaZnO4, at a charge of −1, as scatterers of heat", "Li on Zn's site in ordered InGaZnO4, at each charge, as a scatterer of heat", "Li on Zn's site in different crystals, at a charge of −1, as a scatterer of heat"], "method": {"programs": "VASP 6.6.1 for the forces, phono3py 4.13 for three-phonon scattering and the Boltzmann equation, FourPhonon 1.3 for four-phonon scattering, and our own scripts for the sum over the three lowest branches, isotope scattering (by Tamura's formula), relaxations, force constants and T-matrix", "steps": ["The defect's spin and starting structure were taken from a separate search of ours in VASP, among several structures. By that search's energies in r²SCAN, set against HSE06's band edges, this is its stable charge for Fermi levels from 0.81 to 3.03 eV above the valence-band top, in a gap of 3.03 eV.", "It was relaxed in r²SCAN in supercells of 63 and 175 sites, and from r²SCAN's structure in HSE06 and in PBEsol in 63, each at that method's own lattice constants, in a uniform background charge. Its distances and stretching constants are given for the large supercell in r²SCAN, and for the small one in the other two.", "In each of those, force constants were calculated for the guest and its first neighbours, and for any far-moved or spin-bearing atoms and their neighbours, by moves of ±0.02 Å, with symmetry used for equivalent atoms. In r²SCAN's small supercell that was done for the nearest 15 atoms, out to about the second neighbours, and every method takes the outer ones' part from there. HSE06 and PBEsol take the change from the small supercell to the large one from r²SCAN. Further out, to about 9 Å, the change in the force constants comes from the defect's strain and the pure crystal's third-order constants.", "Each phonon's rate of scattering is the T-matrix's, which holds to all orders for one defect in an endless crystal (after Mingo and others, 2010). It's averaged over the defect's orientations, multiplied by the concentration, and added to the phonon's other rates. A rate that is given for a frequency is a weighted mean over the phonons within about 12% of it, each scaled to it as the fourth power (or within about 20% and as the square, for the pure crystal's). So near a sharp resonance it can be far from the rate at that very frequency. Mass and bonds interfere, so their separate parts don't add up to the whole. A resonance here is a frequency at which one scattering channel's phase shift rises through an odd multiple of π/2, where that channel scatters as strongly as it can. It may be sharp or very broad, and is counted only if the shift goes on by at least 0.1π before it falls back. The shifts are found with the crystal's spectrum smoothed over about 0.2% of its highest frequency, so a resonance that needs a sharper feature of that spectrum, such as a flat band's edge, isn't counted. In 200 tests on coarser grids of frequencies and wavevectors, 96% gave the same result within 3%. In the others the lowest resonance moved by up to 60%, or was found on only one grid.", "The pure crystal was relaxed in each method, at 0 K and with no thermal expansion. HSE06's was relaxed in r²SCAN with the hybrid's change in the forces and stress added, as found in a supercell of 63 atoms.", "Its harmonic force constants come from moving each atom by ±0.02 Å, in r²SCAN in a supercell of 224 atoms. HSE06's and PBEsol's are those, plus the method's own difference from r²SCAN in 63 atoms. Each supercell has one k-point, away from Γ, and a cutoff of 420 eV. The dipoles' long-range part has VASP's Born charges in PBEsol, and the electronic permittivity in r²SCAN from our DFT code. It's multiplied by 1.07 in HSE06 and 0.89 in PBEsol, as fitted to their distant force constants.", "Its third- and fourth-order constants were fitted to the forces in small, randomly shaken supercells, in r²SCAN and in PBEsol. HSE06 has no fit of its own. It takes r²SCAN's, with the third order multiplied by 0.97, the ratio of the two methods' cubic forces in one shaken supercell.", "The conductivity is the lattice's alone, with three-phonon, four-phonon and natural isotope scattering, and is a mean over directions unless one is named. Relaxation times were summed over a mesh of 4,761 wavevectors, except in the three lowest branches, which our own script summed over 6,000 distinct ones that crowd towards Γ. There the three- and four-phonon rates are interpolated, with the three-phonon ones near Γ calculated on meshes two and four times as fine. For longer waves than were calculated, both are taken to fall as the square of the frequency. What the full solution of the Boltzmann equation adds to the relaxation times' result was taken from a mesh of 729 wavevectors, and the tunnelling between branches was added."], "known_error": "This method missed our pass mark against measurements at 300 K. For 11 impurities that give few free carriers, r²SCAN's added thermal resistivity is typically off by a factor of 1.6, either way, where the mark was 1.5. The worst three are off by 2.5 to 3, and the conductivity itself typically by 22%. Of 21 pairs of their samples that differ clearly, 15 are in the right order. A twelfth impurity gave no result. No oxide is in that check. It's much worse for dopants that give free carriers. For five in Si, 3C-SiC and GaN, the measured added resistivity is typically four times r²SCAN's, and can be far more, probably because the carriers' own scattering is left out. So these values aren't those of a crystal with that many free carriers. The change in the force constants is cut off beyond the nearest atoms, in every method alike. Against r²SCAN's own forces for a frozen sound wave, on ten dopants, that put the bonds' part of the scattering off by about 10% in the middle of the acoustic band, and by a typical factor of 1.5 (2.7 at worst) at the lowest frequencies tested, either way. Against published calculations of 12 defects, r²SCAN's added resistivity is within 40% for nine. For three shallow dopants it's about two to four times smaller than theirs, which we haven't explained."}, "results": {"r²SCAN": {"mean_conductivity_at_300_K_without_free_carriers_W_per_m_K": {"pure": 24.6, "1e17 per cm³": 24.6, "1e18 per cm³": 24.6, "1e19 per cm³": 24.3, "1e20 per cm³": 22.2, "1e21 per cm³": 15.8}, "defects_per_cm3_that_lower_it_by": {"a tenth": 1e+20, "half": "over 1e21"}, "with_1e20_defects_per_cm3": {"fall_at_300_K_percent": 9.9, "added_thermal_resistivity_at_300_K_m_K_per_kW": 4.4, "conductivity_at_300_K_with_part_of_the_scattering_W_per_m_K": {"the change of mass alone": 23.1, "the change of the bonds alone": 22.7}, "other_conductivities_W_per_m_K": {"across c, at 300 K": {"pure": 27.8, "with_defects": 24.7}, "along c, at 300 K": {"pure": 18.2, "with_defects": 17.2}, "at 200 K": {"pure": 43.5, "with_defects": 37.2}, "at 400 K": {"pure": 17.2, "with_defects": 16.0}, "at 600 K": {"pure": 10.6, "with_defects": 10.1}, "with boundaries that limit free paths to 20 nm, at 300 K": {"pure": 5.76, "with_defects": 5.2}, "with boundaries that limit free paths to 100 nm, at 300 K": {"pure": 10.4, "with_defects": 9.02}, "with boundaries that limit free paths to 1000 nm, at 300 K": {"pure": 17.0, "with_defects": 14.8}}, "below_which_half_of_the_heat_is_carried_by_relaxation_times_at_300_K": {"frequency_THz": {"pure": 1.7}, "free_path_nm": {"pure": 180}}, "mean_scattering_rates_of_phonons_at_300_K_per_ns": {"0.5 THz": {"by_the_defects": 0.0058, "by_their_mass_alone": 0.0042, "by_their_bonds_alone": 0.0017, "in_the_pure_crystal": 1.8}, "1 THz": {"by_the_defects": 0.1, "by_their_mass_alone": 0.068, "by_their_bonds_alone": 0.037, "in_the_pure_crystal": 8.0}, "1.5 THz": {"by_the_defects": 0.56, "by_their_mass_alone": 0.37, "by_their_bonds_alone": 0.24, "in_the_pure_crystal": 21}, "2 THz": {"by_the_defects": 2.0, "by_their_mass_alone": 1.2, "by_their_bonds_alone": 1.2, "in_the_pure_crystal": 37}, "3 THz": {"by_the_defects": 23, "by_their_mass_alone": 10, "by_their_bonds_alone": 17, "in_the_pure_crystal": 130}, "4 THz": {"by_the_defects": 39, "by_their_mass_alone": 26, "by_their_bonds_alone": 44, "in_the_pure_crystal": 170}}}, "lowest_resonance": {"frequency_THz": 4.9}, "the_guest's_neighbours": [{"to": "1 O", "distance_Å": 1.99, "stretching_constant_eV_per_Å2": 1.4}, {"to": "3 O", "distance_Å": 2.02, "stretching_constant_eV_per_Å2": 1.0}, {"to": "1 O", "distance_Å": 2.55, "stretching_constant_eV_per_Å2": -0.8}], "Zn's_neighbours_in_the_pure_crystal": [{"to": "1 O", "distance_Å": 1.97, "stretching_constant_eV_per_Å2": 5.5}, {"to": "3 O", "distance_Å": 2.0, "stretching_constant_eV_per_Å2": 4.9}, {"to": "1 O", "distance_Å": 2.52, "stretching_constant_eV_per_Å2": -0.7}], "principal_stiffnesses_against_moving_that_atom_alone_eV_per_Å2": {"Li": [4.0, 4.2, 4.2], "Zn in the pure crystal": [10.4, 10.4, 11.0]}}, "HSE06": {"mean_conductivity_at_300_K_without_free_carriers_W_per_m_K": {"pure": 25.5, "1e17 per cm³": 25.5, "1e18 per cm³": 25.5, "1e19 per cm³": 25.2, "1e20 per cm³": 23.0, "1e21 per cm³": 16.4}, "defects_per_cm3_that_lower_it_by": {"a tenth": 1e+20, "half": "over 1e21"}, "with_1e20_defects_per_cm3": {"fall_at_300_K_percent": 9.7, "added_thermal_resistivity_at_300_K_m_K_per_kW": 4.2, "conductivity_at_300_K_with_part_of_the_scattering_W_per_m_K": {"the change of mass alone": 23.9, "the change of the bonds alone": 23.1}, "other_conductivities_W_per_m_K": {"across c, at 300 K": {"pure": 28.7, "with_defects": 25.5}, "along c, at 300 K": {"pure": 19.1, "with_defects": 18.0}, "at 200 K": {"pure": 44.8, "with_defects": 38.3}, "at 400 K": {"pure": 17.8, "with_defects": 16.5}, "at 600 K": {"pure": 11.0, "with_defects": 10.5}, "with boundaries that limit free paths to 20 nm, at 300 K": {"pure": 5.88, "with_defects": 5.3}, "with boundaries that limit free paths to 100 nm, at 300 K": {"pure": 10.7, "with_defects": 9.28}, "with boundaries that limit free paths to 1000 nm, at 300 K": {"pure": 17.4, "with_defects": 15.2}}, "below_which_half_of_the_heat_is_carried_by_relaxation_times_at_300_K": {"frequency_THz": {"pure": 1.7}, "free_path_nm": {"pure": 180}}, "mean_scattering_rates_of_phonons_at_300_K_per_ns": {"0.5 THz": {"by_the_defects": 0.0058, "by_their_mass_alone": 0.0039, "by_their_bonds_alone": 0.002, "in_the_pure_crystal": 1.7}, "1 THz": {"by_the_defects": 0.098, "by_their_mass_alone": 0.063, "by_their_bonds_alone": 0.04, "in_the_pure_crystal": 8.2}, "1.5 THz": {"by_the_defects": 0.52, "by_their_mass_alone": 0.33, "by_their_bonds_alone": 0.25, "in_the_pure_crystal": 20}, "2 THz": {"by_the_defects": 1.8, "by_their_mass_alone": 1.0, "by_their_bonds_alone": 1.2, "in_the_pure_crystal": 35}, "3 THz": {"by_the_defects": 24, "by_their_mass_alone": 8.6, "by_their_bonds_alone": 24, "in_the_pure_crystal": 120}, "4 THz": {"by_the_defects": 39, "by_their_mass_alone": 25, "by_their_bonds_alone": 51, "in_the_pure_crystal": 170}}}, "lowest_resonance": {"frequency_THz": 4.9}, "the_guest's_neighbours": [{"to": "1 O", "distance_Å": 1.99, "stretching_constant_eV_per_Å2": 0.9}, {"to": "3 O", "distance_Å": 2.02, "stretching_constant_eV_per_Å2": 0.7}, {"to": "1 O", "distance_Å": 2.57, "stretching_constant_eV_per_Å2": -0.9}], "Zn's_neighbours_in_the_pure_crystal": [{"to": "1 O", "distance_Å": 1.98, "stretching_constant_eV_per_Å2": 5.2}, {"to": "3 O", "distance_Å": 2.0, "stretching_constant_eV_per_Å2": 4.9}, {"to": "1 O", "distance_Å": 2.54, "stretching_constant_eV_per_Å2": -0.8}], "principal_stiffnesses_against_moving_that_atom_alone_eV_per_Å2": {"Li": [3.6, 4.0, 4.0], "Zn in the pure crystal": [10.7, 10.7, 10.9]}}, "PBEsol": {"mean_conductivity_at_300_K_without_free_carriers_W_per_m_K": {"pure": 23.3, "1e17 per cm³": 23.3, "1e18 per cm³": 23.3, "1e19 per cm³": 23.0, "1e20 per cm³": 21.1, "1e21 per cm³": 15.0}, "defects_per_cm3_that_lower_it_by": {"a tenth": 1.1e+20, "half": "over 1e21"}, "with_1e20_defects_per_cm3": {"fall_at_300_K_percent": 9.6, "added_thermal_resistivity_at_300_K_m_K_per_kW": 4.5, "conductivity_at_300_K_with_part_of_the_scattering_W_per_m_K": {"the change of mass alone": 21.9, "the change of the bonds alone": 21.4}, "other_conductivities_W_per_m_K": {"across c, at 300 K": {"pure": 26.2, "with_defects": 23.4}, "along c, at 300 K": {"pure": 17.5, "with_defects": 16.5}, "at 200 K": {"pure": 41.0, "with_defects": 35.1}, "at 400 K": {"pure": 16.3, "with_defects": 15.1}, "at 600 K": {"pure": 10.2, "with_defects": 9.71}, "with boundaries that limit free paths to 20 nm, at 300 K": {"pure": 5.48, "with_defects": 4.95}, "with boundaries that limit free paths to 100 nm, at 300 K": {"pure": 9.81, "with_defects": 8.56}, "with boundaries that limit free paths to 1000 nm, at 300 K": {"pure": 16.0, "with_defects": 14.1}}, "below_which_half_of_the_heat_is_carried_by_relaxation_times_at_300_K": {"frequency_THz": {"pure": 1.6}, "free_path_nm": {"pure": 190}}, "mean_scattering_rates_of_phonons_at_300_K_per_ns": {"0.5 THz": {"by_the_defects": 0.0069, "by_their_mass_alone": 0.0045, "by_their_bonds_alone": 0.0024, "in_the_pure_crystal": 1.9}, "1 THz": {"by_the_defects": 0.12, "by_their_mass_alone": 0.074, "by_their_bonds_alone": 0.052, "in_the_pure_crystal": 8.4}, "1.5 THz": {"by_the_defects": 0.67, "by_their_mass_alone": 0.39, "by_their_bonds_alone": 0.34, "in_the_pure_crystal": 22}, "2 THz": {"by_the_defects": 2.6, "by_their_mass_alone": 1.3, "by_their_bonds_alone": 1.9, "in_the_pure_crystal": 40}, "3 THz": {"by_the_defects": 21, "by_their_mass_alone": 12, "by_their_bonds_alone": 14, "in_the_pure_crystal": 120}, "4 THz": {"by_the_defects": 38, "by_their_mass_alone": 26, "by_their_bonds_alone": 41, "in_the_pure_crystal": 190}}}, "lowest_resonance": {"frequency_THz": 4.7}, "the_guest's_neighbours": [{"to": "1 O", "distance_Å": 1.98, "stretching_constant_eV_per_Å2": 1.3}, {"to": "3 O", "distance_Å": 2.02, "stretching_constant_eV_per_Å2": 0.9}, {"to": "1 O", "distance_Å": 2.56, "stretching_constant_eV_per_Å2": -0.8}], "Zn's_neighbours_in_the_pure_crystal": [{"to": "1 O", "distance_Å": 1.97, "stretching_constant_eV_per_Å2": 5.4}, {"to": "3 O", "distance_Å": 2.0, "stretching_constant_eV_per_Å2": 4.7}, {"to": "1 O", "distance_Å": 2.52, "stretching_constant_eV_per_Å2": -0.7}], "principal_stiffnesses_against_moving_that_atom_alone_eV_per_Å2": {"Li": [3.8, 3.9, 3.9], "Zn in the pure crystal": [10.0, 10.0, 10.5]}}}, "agreement": "At 300 K, 1e20 of these defects per cm³ lower the mean conductivity by 9.9% in r²SCAN, 9.7% in HSE06 and 9.6% in PBEsol. So the methods agree closely on the added resistivity, whose largest value is 1.08 times the smallest. Beside that of the Zn that it replaces, the guest's mean stiffness is 61% lower in r²SCAN, 64% lower in HSE06 and 62% lower in PBEsol. In r²SCAN and PBEsol the changes of mass and of the bonds scatter about equally; in HSE06 the change of the bonds alone scatters more than that of mass. The lowest resonance is at 4.9 THz in r²SCAN, 4.9 THz in HSE06 and 4.7 THz in PBEsol.", "structure": {"host": {"cell_in_Å": {"r²SCAN": {"a": 3.317, "c": 25.809}, "HSE06": {"a": 3.313, "c": 25.837}, "PBEsol": {"a": 3.317, "c": 25.791}}, "sites_in_r²SCAN": [["Zn", "3a", 0.0, 0.0, -0.0004], ["In", "3a", 0.0, 0.0, 0.2153], ["Ga", "3a", 0.0, 0.0, 0.4313], ["O", "3a", 0.0, 0.0, 0.0973], ["O", "3a", 0.0, 0.0, 0.3548], ["O", "3a", 0.0, 0.0, 0.507], ["O", "3a", 0.0, 0.0, 0.9232]], "starting_structure": "a calculated one from the Materials Project"}, "the_guest's_place_in_r²SCAN_as_fractions_of_the_cell": [0.0, 0.0, 0.0], "nearby_atoms_in_r²SCAN_in_Å_from_the_guest_with_x_along_a_and_y_in_the_plane_of_a_and_b": [["Li", 0.0, 0.0, 0.0], ["O", 0.0, 0.0, -1.99], ["O", -1.68, -0.97, 0.57], ["O", 0.0, 1.94, 0.57], ["O", 1.68, -0.97, 0.57], ["O", 0.0, 0.0, 2.55], ["Ga", -1.65, -0.95, 2.48], ["Ga", 0.0, 1.91, 2.48], ["Ga", 1.65, -0.95, 2.48], ["Zn", 1.65, -2.84, -0.01], ["Zn", 1.64, 2.85, -0.01], ["Zn", -1.64, 2.85, -0.01], ["Zn", 3.28, -0.01, -0.01], ["Zn", -3.28, -0.01, -0.01], ["Zn", -1.65, -2.84, -0.01]]}, "notes": {"on all the methods": ["These values are for this defect alone, spread at random, with no clusters or precipitates. The higher concentrations may be far more than the crystal can dissolve.", "A charged defect comes with free carriers or with other defects that balance its charge, and their own scattering is left out, as is any heat that carriers conduct. For a shallow dopant, the free carriers can scatter more than the dopant does.", "The charge's pull on the ions is included only within the supercell. In 16 tests in r²SCAN, carrying it on to 11 Å by Coulomb's law typically raised the added resistivity by about 10% (from −4 to +21%), so it's probably a little low here, unless other charges screen that pull. The rates at the lowest frequencies typically rose by half, and at most nearly threefold, while some others fell. In 56 more tests it moved the lowest resonance by over 10% in about a tenth, and at most by a factor of two.", "Spin–orbit coupling is left out.", "In r²SCAN, the added resistivity at 1e20 per cm³ changes by 0.15% without the finest mesh of wavevectors, by relaxation times, and by 7.7% if the second neighbours' own force constants come from the strain alone.", "The real material's atoms are disordered, which scatters phonons strongly. This ordered model conducts much better, so a defect lowers its conductivity by a larger share.", "The pure crystal's own force constants and scattering rates were calculated once beforehand, in 1,491 core-hours, which the runs below leave out.", "VASP prints its BRMIX warning once in a charged cell's first, rough run, since that starts from neutral atoms' density. That one is harmless."]}, "run_times": ["r²SCAN relaxation in VASP (63 atoms): 785 s on 16 vCPUs (AMD EPYC).", "r²SCAN force constants in VASP, 2 runs (63 atoms): 715 to 2,882 s each on 16 vCPUs (AMD EPYC).", "the change in the force constants, and the supercell's stability, 4 runs: 2 s each on 4 vCPUs (AMD EPYC, Intel Xeon).", "r²SCAN relaxation in VASP (175 atoms): 2,147 s on 32 vCPUs (Intel Xeon).", "r²SCAN force constants in VASP, 4 runs (175 atoms): 3,097 to 3,658 s each on 32 vCPUs (AMD EPYC, Intel Xeon).", "the T-matrix, and the Boltzmann equation in phono3py, 3 runs: 257 to 273 s each on 16 vCPUs (AMD EPYC).", "the scattering's phase shifts, for any resonances, 3 runs: 65 to 80 s each on 16 vCPUs (AMD EPYC, Intel Xeon).", "HSE06 relaxation in VASP (63 atoms): 864 s on 16 vCPUs (AMD EPYC).", "HSE06 force constants in VASP, 4 runs (63 atoms): 1,360 to 2,706 s each on 16 vCPUs (AMD EPYC, Intel Xeon).", "PBEsol relaxation in VASP (63 atoms): 213 s on 16 vCPUs (AMD EPYC).", "PBEsol force constants in VASP (63 atoms): 981 s on 16 vCPUs (AMD EPYC)."]}